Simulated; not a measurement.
{"formula": "CaMnF5", "space_group": "P2_1/c", "property": "electric field gradients and quadrupole couplings", "method": {"name": "r²SCAN+U (U = 1.7 eV on Mn)", "program": "dft", "known_error": "In our tests on 74 crystals, none a known magnet or with a U, 83 quadrupole couplings lay typically 10% from the measured ones, but small ones can be far off, and in four salts with nearly degenerate d orbitals Fe's Mössbauer splittings were mostly 1.6 to 3 times too large."}, "notes": ["The gradients are for atoms at rest. Vzz is the tensor's principal value of largest size. A coupling is the size of eQVzz/h, for the isotope's tabulated quadrupole moment Q (Stone, IAEA, INDC(NDS)-0833, 2021). A site's number counts its element's sites in the structure's order.", "The gradients are those of the magnetic state, whose order, uneven filling of the orbitals or slight distortion can give a site a gradient or an asymmetry that the structure's symmetry forbids. Where it makes a site's atoms differ, the largest is given. An NQR line leaves out the hyperfine field of that order, which would split it.", "The remaining notes are on the crystal's structure and ground state.", "In our tests on five chlorides and bromides, the gap in r²SCAN with a U was up to 1.5 eV too narrow. We have tested no fluoride, whose gap may be several eV too narrow.", "r²SCAN+U can choose the wrong magnetic order, or give one to a crystal that really has none."], "caution": "The crystal's structure or ground state is in some doubt; see the notes after the results.", "structure": {"cell": {"a": 5.425, "b": 9.94, "c": 7.934, "beta": 111.22}, "sites": [["Ca", "4e", 0.0292, 0.0196, 0.255], ["Mn", "4e", 0.3804, 0.2468, 0.5981], ["F", "4e", 0.1, 0.1205, 0.5562], ["F", "4e", 0.1361, 0.1123, 0.0034], ["F", "4e", 0.324, 0.1949, 0.3333], ["F", "4e", 0.3429, 0.6358, 0.364], ["F", "4e", 0.3874, 0.6085, 0.8075]], "relaxed_in": "r²SCAN+U (U = 1.7 eV on Mn)", "starting_structure": "a calculated one from the Alexandria database"}, "values": {"sites": {"Ca": {"Vzz_1e21_V_per_m2": -1.49, "asymmetry": 0.42, "isotope": "43Ca", "quadrupole_coupling_size_MHz": 1.47, "highest_NQR_line_MHz": 0.31}, "Mn": {"Vzz_1e21_V_per_m2": -7.63, "asymmetry": 0.09, "Vzz_axis": "at 88° to its shortest bond (to F)", "isotope": "55Mn", "quadrupole_coupling_size_MHz": 60.9, "highest_NQR_line_MHz": 18.2}, "F1": {"Vzz_1e21_V_per_m2": 8.35, "asymmetry": 0.45}, "F2": {"Vzz_1e21_V_per_m2": 9.0, "asymmetry": 0.46}, "F3": {"Vzz_1e21_V_per_m2": 5.63, "asymmetry": 0.68}, "F4": {"Vzz_1e21_V_per_m2": 11.2, "asymmetry": 0.1}, "F5": {"Vzz_1e21_V_per_m2": 11.3, "asymmetry": 0.14}}}, "ground_state": {"method": "r²SCAN+U", "program": "dft", "energy_above_hull_meV_per_atom": 0, "magnetic_order": "antiferromagnetic"}, "notes_on_the_results": {"notes": ["Among the atoms of Mn, Vzz lies along 2 different directions.", "By Löwdin's projections, Mn's d orbitals hold 4.86 electrons, and dxy + dx²−y² − (dxz + dyz)/2 − dz² is −0.54, with z along the axis of Vzz. These counts move charge from anions to cations, so they compare only between sites with like neighbours, and to about 0.03 electron. A positive imbalance makes Vzz more positive, but uneven p orbitals, which aren't counted, often outweigh it.", "The remaining notes are on the crystal's structure and ground state.", "The electrons with a U may settle in several states, and this is the lowest that a search found in this cell."]}, "run_times": {"this_property": ["r²SCAN+U single point with electric field gradients (28 atoms, 108 k-points, spin-polarised): 1.9 min on 16 vCPUs (Intel Xeon).", "r²SCAN+U single point (28 atoms, 108 k-points, spin-polarised): 97 s on 16 vCPUs (Intel Xeon).", "Together these used 55 vCPU-minutes."]}}